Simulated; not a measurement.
{"formula": "Ta3W3Mo2", "space_group": "Immm", "property": "orbital make-up of the electronic states", "method": {"name": "r²SCAN, with Löwdin's projections of the states", "program": "our DFT code", "known_error": "In our tests on 61 crystals, our DFT code and VASP agreed within 0.05 eV on a centre and 1 point on a share nine times in ten, but another choice of orbitals often changes a share by 10 to 60% of itself, and typically moves a centre by 0.1 eV, or by 0.3 for an early metal's d and 0.7 for a metal's p."}, "notes": ["Our DFT code projects the states on free atoms' orbitals, made orthogonal by Löwdin's method, and our own script averages over energy, so counts and shares are approximate.", "A shell's centre is the mean energy of the middle 80% of its filled states, over all its element's atoms, and its marks are the means around their 10% and 90% points. Its count includes its share of the bonds, so a formally empty shell has one too.", "Energies are from the Fermi level, and states are counted down to −17 eV. A shell may have gaps between its marks, so its centre is a mean and needn't be a level. Weight in a distant band can pull a mark far out, and the centre too.", "Densities of states are of both spins, and are converged to about 5%, except beside narrow peaks and in dips. Those at the Fermi level are averaged over about 0.1 eV, so beside a steep edge they take in its tail.", "The rest of the states lies in shells that aren't named, such as most elements' outer s, or in no orbital, as between the atoms. Most metals' empty p shells aren't projected on, so their neighbours' counts and shares take in part of that weight.", "These states are calculated without spin–orbit coupling, which would split Ta 5d and W 5d."], "structure": {"cell": {"a": 3.202, "b": 4.552, "c": 18.103}, "sites": [["Ta", "2a", 0, 0, 0], ["Ta", "4j", 0.5, 0, 0.3747], ["W", "2c", 0.5, 0.5, 0], ["W", "4j", 0.5, 0, 0.1284], ["Mo", "4i", 0, 0, 0.2479]], "relaxed_in": "r²SCAN", "starting_structure": "a calculated one from the Alexandria database"}, "values": {"filled_shells": {"Ta 5d": {"electrons_per_atom": 4.0, "centre_eV": -2.27, "lower_mark_eV": -4.4, "upper_mark_eV": -0.6}, "W 5d": {"electrons_per_atom": 5.0, "centre_eV": -2.21, "lower_mark_eV": -4.3, "upper_mark_eV": -0.6}, "Mo 4d": {"electrons_per_atom": 5.2, "centre_eV": -2.43, "lower_mark_eV": -4.3, "upper_mark_eV": -0.8}}, "states_at_the_fermi_level_per_eV_per_atom": 0.45, "mean_states_per_eV_per_atom_in_ranges_from_the_fermi_level": {"−1.5 to 0 eV": 1.15, "−0.3 to 0 eV": 0.57, "0 to 0.3 eV": 0.39, "0 to 1.5 eV": 0.44}, "shares_at_the_fermi_level_percent": {"W 5d": 34, "Ta 5d": 26, "Mo 4d": 19, "the rest": 21}, "states_at_the_fermi_level_per_eV_per_atom_of_its_element": {"Ta 5d": 0.31, "W 5d": 0.41, "Mo 4d": 0.35}}, "ground_state": {"method": "r²SCAN", "program": "our DFT code", "energy_above_hull_meV_per_atom": 37, "magnetic_order": "none"}, "notes_on_the_results": {"notes": ["Within 1.5 eV of the Fermi level the density of states, per eV and atom and averaged over about 0.1 eV, is highest (1.68) at −1.00 eV. It stays above half of that from −2.68 to −0.38 eV, which reaches beyond those 1.5 eV. Within 1.5 eV of the Fermi level it is lowest (0.34) at +0.55 eV."]}, "run_times": {"this_property": ["Our DFT code, r²SCAN single point with density of states (8 atoms, 11×11×11 k-mesh, 21×21×21 k-mesh for the density of states): 59 s on 16 vCPUs (AMD EPYC)."]}}